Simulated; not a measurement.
{"formula": "Ho3Co2Ge3", "space_group": "Cmcm", "property": "surface energy and work function", "of": {"face": "(0 0 1)", "terminations": ["HoGe, with Ho at 1.94 Å beneath it as cut", "Ho, with Co at 0.31 Å beneath it as cut"]}, "method": {"name": "r²SCAN on a slab", "program": "our DFT code", "known_error": "In our r²SCAN tests on four faces of Fe and Ni, work functions were 0.25 to 1.0 eV too low, and Fe's mean surface energy matched measurement; other magnets' are untested."}, "notes": ["The slab was started in the crystal's magnetic order, and no other was tried at the face.", "The surface stress is rough: in our test on one face of a metal, it went from 0.8 to 1.9 N/m with the mesh and the thickness.", "The moments are sizes, for each element's outermost atoms, however deep those lie. Each is within a sphere whose radius is about 0.4 of its atom's shortest bond, so a change in that bond at the face changes the value by that alone.", "The cut breaks 13.9 Ho–Ge (2.89 to 2.97 Å), 13.9 Ho–Ho (3.48 to 3.66 Å), 9.3 Ho–Co (3.16 Å) and 4.6 Co–Ge (2.60 Å) bonds per nm², for the two new faces together.", "The slab's two sides differ, so its energy and stress are their means, and any pair of numbers is in the order of the terminations.", "The slab is bare and stoichiometric. A learned potential (PET-OMat) chose its cut and starting positions, from which r²SCAN relaxed it, with its middle held. A reconstruction may have been missed, and no other thickness was tried.", "The remaining notes are on the crystal's structure and ground state.", "Ho is calculated as trivalent, with its 4f electrons held in the core, so their moment and levels are left out. Its PAW file is pslibrary's, regenerated with an added f projector that was set by agreement with VASP.", "r²SCAN can give a metal moments that are too large, or that the real one lacks, and can choose the wrong order."], "structure": {"cell": {"a": 4.17, "b": 10.366, "c": 13.812}, "sites": [["Ho", "4c", 0, 0.1371, 0.25], ["Ho", "8f", 0, 0.4156, 0.1097], ["Co", "8f", 0, 0.2904, 0.5871], ["Ge", "4c", 0, 0.8343, 0.25], ["Ge", "8f", 0, 0.1207, 0.0412]], "relaxed_in": "r²SCAN", "starting_structure": "a calculated one from the Open Quantum Materials Database", "slab": {"atoms": 32, "thickness_A": 13.8, "surface_cell": {"a": 4.17, "b": 10.37, "gamma": 90.0}}}, "values": {"mean_surface_energy_J_per_m2": 1.31, "work_function_eV": [3.18, 2.9], "mean_tensile_surface_stress_averaged_over_directions_N_per_m": 1.3, "outer_atoms_move_out_from_slab_middle_A": [{"Ho": 0.03, "Ge": -0.11}, {"Ho": -0.08}], "moment_within_spheres_of_topmost_atoms_μB": [{"Co": 1.18}, {"Co": 0.94}], "their_moment_within_spheres_in_the_crystal_μB": [{"Co": 1.26}, {"Co": 1.26}]}, "ground_state": {"method": "r²SCAN", "program": "our DFT code", "energy_above_hull_meV_per_atom": 0, "magnetic_order_without_4f_moments": "antiferromagnetic"}, "run_times": {"this_property": ["The learned potential PET-OMat, first guess at the structure, which DFT may not use (32 atoms): 10 s on 4 vCPUs (AMD EPYC).", "The learned potential PET-OMat, screening and relaxations of candidate slabs, 3 runs (at most 96 atoms): from 49 s (1 face) to 4.5 min (8 faces) on 16 vCPUs (AMD EPYC), summing to 6.6 min.", "Our DFT code, r²SCAN relaxation in a fixed cell, 3 runs (spin-polarised, cell with vacuum): from 99 s (32 atoms, 36 k-points, 7 steps) to 7.5 min (96 atoms, 12 k-points, 8 steps) on 16 vCPUs, summing to 13 min.", "Our DFT code, r²SCAN single point, 6 runs (spin-polarised): from 98 s (32 atoms, 52 k-points, cell with vacuum) to 12 min (96 atoms, 24 k-points, cell with vacuum) on 16 vCPUs, summing to 26 min.", "Together these used 12 vCPU-hours.", "These runs were for 3 cuts of its faces together."]}}